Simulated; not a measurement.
{"formula": "Rb3Ac2BiS6", "space_group": "C2/m", "property": "effective masses", "method": {"name": "r²SCAN+rVV10 without spin–orbit coupling or phonons, as the bare bands' conductivity masses, averaged over each edge's carriers at 300 K", "program": "The DFT code and BoltzTraP2 26.3.1"}, "notes": ["A carrier's mass is the harmonic mean over directions.", "The distance to the next band is the least at one k-point, among the states within 0.1 eV of the edge.", "Spin–orbit coupling on its heavy atoms can change the masses markedly.", "Coordinates of k are in the reciprocal axes of the conventional cell.", "The remaining notes are on the crystal's structure and ground state.", "Without spin–orbit coupling, the gap in r²SCAN+rVV10 of a compound of Pb, Bi or Po can be far wider than the real one, as it is in PbTe and Bi₂Te₃.", "With spin–orbit coupling a gap in r²SCAN+rVV10 is usually too narrow, so it needn't be nearer the real one than the gap without."], "caution": "Some of these results are doubtful; see the notes after them.", "structure": {"cell": {"a": 7.508, "b": 13.004, "c": 8.04, "beta": 108.14}, "sites": [["Rb", "2a", 0, 0, 0], ["Rb", "4g", 0, 0.3337, 0], ["Bi", "2d", 0, 0.5, 0.5], ["Ac", "4h", 0, 0.1667, 0.5], ["S", "4i", 0.2467, 0, 0.7055], ["S", "8j", 0.2295, 0.3391, 0.7059]], "relaxed_in": "r²SCAN+rVV10", "starting_structure": "a calculated one from the Alexandria database"}, "values": {"electron_mass_mₑ": 0.75, "electron_masses_by_direction_mₑ": {"normal to the ab plane": 0.6, "along a": 0.85, "along b": 0.86}, "electron_density_of_states_mass_mₑ": 1.7, "effective_density_of_conduction_states_at_300_K_per_cm3": 5.7e+19, "conduction_bottom_at": "zone-boundary point k = (0.5, 0.5, −0.5)", "distance_to_the_next_conduction_band_eV": 0.22, "hole_mass_mₑ": 3.6, "hole_masses_by_direction_mₑ": {"at 2° from a": 2.4, "along b": 2.6, "at 2° from the normal to the ab plane": 30}, "hole_density_of_states_mass_mₑ": 9.8, "effective_density_of_valence_states_at_300_K_per_cm3": 7.6e+20, "valence_top_at": "near k = (0.14, 0.4, −0.26)", "distance_to_the_next_valence_band_eV": 0.16}, "ground_state": {"method": "r²SCAN+rVV10", "program": "dft", "energy_above_hull_meV_per_atom": 3, "magnetic_order": "none"}, "notes_on_the_results": {"on_the_method": {"known_error": "We have no test on bands as narrow as its holes', whose masses depend strongly on the functional, and whose real carriers often hop as small polarons."}}, "run_times": {"this_property": ["r²SCAN+rVV10 single point with band energies, 6 runs (12 atoms, 3×3×3 k-mesh): from 8 s (bands at 55 k-points) to 62 s (bands at 320 k-points) on 16 vCPUs, summing to 3.3 min.", "r²SCAN+rVV10 single point with band energies (12 atoms, 3×3×3 k-mesh, bands at 1 k-point): 29 s on 4 vCPUs (Intel Xeon).", "BoltzTraP2, band interpolation and Boltzmann transport (12 atoms, 9 bands, 595 irreducible k-points): 26 s on 4 vCPUs (AMD EPYC).", "Together these used 57 vCPU-minutes."]}}